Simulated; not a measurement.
{"formula": "C10H5BrF6O3S", "space_group": "P-1", "property": "Bader charges", "method": {"name": "r²SCAN+rVV10, with Bader's analysis of the density", "program": "our DFT code", "known_error": "In our tests on over 100 crystals, our DFT code's and VASP's mean charges of an element differed by 0.01 e in the median, and by about 0.3 e at most, in perchlorates, where our DFT code's match a calculation with all the electrons."}, "notes": ["Sites are numbered by element in the order of the structure's list, and are given only where an element's atoms differ by 0.05 e or more.", "A Bader charge is not an oxidation state: in a salt it's usually smaller, and in an alloy it also counts how the atoms share the space.", "Our own script averages the atoms' charges, and gives any maximum of the density on a bond between two like atoms of a non-metal or metalloid to those atoms.", "The remaining notes are on the crystal's structure and ground state.", "In a crystal of molecules, the gap in r²SCAN+rVV10 was typically 35 to 45% narrower than by G₀W₀ in our tests."], "structure": {"cell": {"a": 7.558, "b": 7.813, "c": 10.796, "alpha": 99.06, "beta": 95.08, "gamma": 101.4}, "sites": [["C", "2i", 0.0446, 0.1712, 0.4151], ["C", "2i", 0.0381, 0.6755, 0.3908], ["C", "2i", 0.0768, 0.7499, 0.5198], ["C", "2i", 0.129, 0.3131, 0.672], ["C", "2i", 0.162, 0.5786, 0.3294], ["C", "2i", 0.2095, 0.1637, 0.4796], ["C", "2i", 0.1958, 0.564, 0.2097], ["C", "2i", 0.2511, 0.2334, 0.608], ["C", "2i", 0.2533, 0.8323, 0.958], ["C", "2i", 0.321, 0.4546, 0.1539], ["H", "2i", -0.0095, 0.8864, 0.6841], ["H", "2i", 0.1641, 0.3714, 0.7711], ["H", "2i", 0.2355, 0.5079, 0.3875], ["H", "2i", 0.3041, 0.1005, 0.4292], ["H", "2i", 0.3788, 0.2253, 0.6584], ["O", "2i", 0.0435, 0.9404, 0.1241], ["O", "2i", 0.1165, 0.6475, 0.1211], ["O", "2i", 0.3558, 0.92, 0.2086], ["S", "2i", 0.1935, 0.8559, 0.1223], ["Br", "2i", 0.3069, 0.7547, 0.6082], ["F", "2i", 0.1064, 0.7495, 0.8787], ["F", "2i", 0.2475, 0.3587, 0.0402], ["F", "2i", 0.3138, 0.9927, 0.9336], ["F", "2i", 0.3605, 0.3425, 0.2289], ["F", "2i", 0.381, 0.7385, 0.9468], ["F", "2i", 0.4794, 0.5577, 0.1367]], "relaxed_in": "r²SCAN+rVV10", "starting_structure": "a measured one from the Crystallography Open Database"}, "values": {"mean_charges_e": {"C": 0.42, "H": 0.09, "O": -1.3, "S": 3.27, "Br": -0.06, "F": -0.67}, "charges_of_unlike_sites_e": {"C1": 0.01, "C2": 0.03, "C3": -0.12, "C4": -0.02, "C5": 0.07, "C6": -0.03, "C7": 0.43, "C8": -0.01, "C9": 1.95, "C10": 1.9, "O1": -1.33, "O2": -1.23, "O3": -1.33}, "mean_basin_volumes_Å3": {"C": 8.9, "H": 6.4, "O": 16.5, "S": 5.5, "Br": 35.8, "F": 14.6}}, "ground_state": {"method": "r²SCAN+rVV10", "program": "our DFT code", "energy_above_hull_meV_per_atom": 299, "magnetic_order": "none"}, "notes_on_the_results": {"notes": ["The basins leave out 2% of the cell, where the density is under 0.001 electrons per bohr³.", "The remaining notes are on the crystal's structure and ground state.", "Its volume ends 11% smaller and its cell's b ends 7% shorter than in the measured structure from which it began. The calculation leaves out thermal and zero-point expansion."]}, "run_times": {"this_property": ["Our DFT code, r²SCAN+rVV10 single point with Bader charges (52 atoms, 75 k-points): 73 s on 16 vCPUs (Intel Xeon)."]}}